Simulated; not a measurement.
{"formula": "ZrFe2", "space_group": "Fd-3m", "property": "surface energy and work function", "of": {"face": "(1 1 1)", "terminations": ["Zr, with Fe at 0.51 Å beneath it as cut", "3 Fe, with Zr at 1.54 Å beneath it as cut"]}, "method": {"name": "r²SCAN on a slab", "program": "dft", "known_error": "In our r²SCAN tests on four faces of Fe and Ni, work functions were 0.25 to 1.0 eV too low, and Fe's mean surface energy matched measurement; other magnets' are untested."}, "notes": ["The slab was started in the crystal's magnetic order, and no other was tried at the face.", "The surface stress is rough: in our test on one face of a metal, it went from 0.8 to 1.9 N/m with the mesh and the thickness.", "The moments are sizes, for each element's outermost atoms, however deep those lie. Each is within a sphere whose radius is about 0.4 of its atom's shortest bond, so a change in that bond at the face changes the value by that alone.", "The cut breaks 41.2 Zr–Fe (2.94 Å), 13.7 Fe–Fe (2.51 Å) and 4.6 Zr–Zr (3.07 Å) bonds per nm², for the two new faces together.", "The slab's two sides differ, so its energy and stress are their means, and any pair of numbers is in the order of the terminations.", "The slab is bare and stoichiometric. A learned potential (PET-OMat) chose its cut and starting positions, from which r²SCAN relaxed it, with its middle held. A reconstruction may have been missed, and no other thickness was tried.", "The remaining notes are on the crystal's structure and ground state.", "r²SCAN can give a metal moments that are too large, or that the real one lacks, and can choose the wrong order."], "structure": {"origin_choice": 2, "cell": {"a": 7.101}, "sites": [["Zr", "8a", 0.125, 0.125, 0.125], ["Fe", "16d", 0.5, 0.5, 0.5]], "relaxed_in": "r²SCAN", "starting_structure": "a measured one from the Crystallography Open Database", "slab": {"atoms": 18, "thickness_A": 12.3, "surface_cell": {"a": 5.02, "b": 5.02, "gamma": 120.0}}}, "values": {"mean_surface_energy_J_per_m2": 2.42, "work_function_eV": [3.67, 4.3], "mean_tensile_surface_stress_averaged_over_directions_N_per_m": 1.0, "outer_atoms_move_out_from_slab_middle_A": [{"Zr": -0.07}, {"Fe": -0.09}], "moment_within_spheres_of_topmost_atoms_μB": [{"Zr": 0.72, "Fe": 2.91}, {"Zr": 0.72, "Fe": 2.82}], "their_moment_within_spheres_in_the_crystal_μB": [{"Zr": 0.72, "Fe": 2.51}, {"Zr": 0.72, "Fe": 2.51}]}, "ground_state": {"method": "r²SCAN", "program": "dft", "energy_above_hull_meV_per_atom": 0, "magnetic_order": "ferrimagnetic"}, "notes_on_the_results": {"notes": ["Another cut of this face gives 2.52 J/m², as the mean of its two sides."]}, "run_times": {"this_property": ["The learned potential PET-OMat, first guess at the structure, which DFT may not use (6 atoms): 13 s on 4 vCPUs (AMD EPYC).", "The learned potential PET-OMat, screening and relaxations of candidate slabs, 4 runs (at most 96 atoms): from 27 s (1 face) to 89 s (7 faces) on 16 vCPUs, summing to 3.1 min.", "r²SCAN relaxation in a fixed cell, 7 runs (spin-polarised, cell with vacuum): from 29 s (18 atoms, 64 k-points, 4 steps) to 7.2 min (60 atoms, 24 k-points, 5 steps) on 16 vCPUs (AMD EPYC), summing to 19 min.", "r²SCAN single point, 7 runs (spin-polarised): from 42 s (18 atoms, 121 k-points, cell with vacuum) to 6.4 min (60 atoms, 44 k-points, cell with vacuum) on 16 vCPUs, summing to 20 min.", "r²SCAN single point, 5 runs (spin-polarised): from 63 s (6 atoms, 1,936 k-points) to 4.3 min (12 atoms, 1,216 k-points) on 4 vCPUs, summing to 13 min.", "r²SCAN single point (36 atoms, 64 k-points, spin-polarised, cell with vacuum): 8 s on one H100 GPU.", "Together these used 12 vCPU-hours and 8 s of an H100.", "These runs were for 7 cuts of its faces together."]}}